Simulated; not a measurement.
{"title": "On AlN(0001), with three F for every four top Al atoms, one Al atom takes 3 OCH₃ in exchange for the surface's halide", "sort": "ligand exchange", "process": "A model of a step in thermal atomic layer etching. Materials and reagents are varied systematically, so this pair needn't be a known or workable etch.", "surface": "AlN(0001), with three F for every four top Al atoms. The reacting atom is one of the top Al atoms, chosen for its bonds to F. It starts with 3 N and 3 F as neighbours, of which no F is terminal.", "notation": "Each energy is that of its equation's right side less the left, so it's negative where energy is released. What isn't in square brackets is a gas.", "series": [{"series": "On fluorides and fluorinated surfaces, a metal atom takes 3 OCH₃ in exchange for the surface's halide", "what_changes": "the surface", "here": "AlN(0001), with three F for every four top Al atoms"}, {"series": "On AlN(0001), with three F for every four top Al atoms, one Al atom takes 3 of an anionic ligand in exchange for the surface's halide", "what_changes": "the ligand", "here": "OCH₃"}, {"series": "On AlN(0001), with three F for every four top Al atoms, one Al atom takes one OCH₃ after another", "what_changes": "their number", "here": 3}, {"series": "On fluorides and fluorinated surfaces, a metal atom takes as many OCH₃ as its valence", "what_changes": "the surface", "here": "AlN(0001), with three F for every four top Al atoms"}], "method": {"slab": "The slab was cut from the bulk crystal, with 4 bilayers, and H on three in four of the back's N atoms, which fills its bands. The lowest 2 bilayers and those H are held. A search with a learned potential then led to a lower form of its top, which DFT confirmed and relaxed. For this record DFT relaxed all but the 76 held atoms of the slab's 152 (Al₆₄N₆₄H₁₂F₁₂), in a periodic cell of 12.42 by 12.42 Å at 120° (1.33 nm²) that is 30 Å high.", "dft": "Plane-wave PAW DFT in our DFT code, with a cutoff of 570 eV (around which the plane waves fade out), a 2×2 mesh of k-points shifted from Γ by 0.5 and 0.5 of a step, Gaussian smearing of 0.02 eV and a dipole correction. Each gas is one molecule in a box, at the same cutoff. Structures were converged on r²SCAN+rVV10's own forces, to 0.03 eV/Å unless a doubt says otherwise, by our optimiser, in which a learned potential only chooses the next point. Each energy is then a single point with a search for lower electronic states, magnetic ones included. The values in HSE06-D3(BJ), rev-vdW-DF2, RPBE and ωB97M-V are such single points on r²SCAN+rVV10's structures, and not those methods' own minima or saddles. RPBE has no dispersion term, so can put a state that dispersion binds, as it does a large adsorbed molecule, far too high.", "search": "Each changed surface was searched with the potential PET-MAD-S 1.6, learned from r²SCAN without spin, with D3(BJ) added, in 432 relaxations from random starts, short hot dynamics, ligands placed anew and hops of anions. Only forms in which every ligand is whole and bonded to the reacting atom, and no other metal atom has moved by over 1.6 Å, were counted. Those counts include a deeper search, from new starts and with more moves of anions, for the surface with 2 OCH₃ on its Al atom and 2 F fewer and the surface with 3 OCH₃ on its Al atom and 3 F fewer. Molecules' shapes and spins were searched with the learned potential OrbMol-v2. DFT relaxed the lowest one or few of each, and its own lowest is given. A lower form may exist."}, "known_errors": ["This sort missed our check against the temperatures at which chlorosilanes and TiCl₄ begin to etch fluoride powders, which tests only an order. Over 17 cases, the energy of an atom's whole removal from one flat face in r²SCAN+rVV10 put 28 of 38 like pairs (74%) in the measured order, where the mark was 75% and chance gives 50%. Those cases rest on seven slabs, and no other ligand or sort of surface was tested.", "A search with twice the effort and another seed led DFT to a form of one of the changed surfaces over 0.1 eV lower in 11 of 46 repeated cases (by up to 1.33 eV). Those repeats were made without any deeper search. On halides, slabs with 1.5 to 2.1 times the atoms changed 12 cases' energies by 0.076 eV on average (2.1% of their mean size), and by at most 0.22. VASP, on the same structures and where it found the same total moments, changed 26 cases' energies by 0.035 eV on average (1.3% of their mean size), and by at most 0.18. A finer k-mesh changed 24 cases' energies by 0.007 eV on average (0.2% of their mean size), and by at most 0.08.", "With two or more ligands on the atom, one search alone can miss a far lower form. ", "Molecules and crystals passed our check of the changes between like cases, against measured or tabulated enthalpies, which include the vibrations that these energies lack. r²SCAN+rVV10's mean errors, with their shares of the enthalpies' mean size, were 0.17 eV (5%) for 19 sublimations of halides, 0.10 eV (9%) for 13 gaseous dimers and adducts, 0.31 eV (33%) for 9 gas reactions that each exchange two to four F for Cl (half of it from InF₃ alone) and 0.33 eV (35%) for 4 reactions that form gaseous acetylacetonates. In the first two groups its values mostly lie above the enthalpies. On r²SCAN+rVV10's structures the four shares were 4, 8, 50 and 52% in HSE06-D3(BJ); 11, 10, 39 and 46% in rev-vdW-DF2; 43, 42, 41 and 53% in RPBE; 4, 5, 35 and 24% in ωB97M-V.", "Energies are electronic ones, extrapolated to no smearing, with no zero-point, thermal or entropy terms and no spin–orbit coupling. They hold for this slab and coverage, and the slab's size wasn't varied for this case.", "These are differences between minima. No barrier was calculated, nor any decomposition of the ligands, and each gas is the one written molecule, though some would condense or form larger ones."], "doubts": ["Some of these results are doubtful; see the notes after them."], "values": [{"quantity": "energy to take up the last ligand from its acid", "definition": "[the surface with 2 OCH₃ on its Al atom and 2 F fewer] + CH₃OH → [the surface with 3 OCH₃ on its Al atom and 3 F fewer] + HF", "eV": {"r²SCAN+rVV10": 0.1, "HSE06-D3(BJ)": 0.02, "rev-vdW-DF2": 0.09, "RPBE": 0.52, "ωB97M-V": 0.03}, "agreement": "The 4 methods with dispersion agree on the sign, and span 0.08 eV. RPBE, without dispersion, has the same sign as r²SCAN+rVV10."}, {"quantity": "energy to take up the last ligand from another reagent", "definition": "[the surface with 2 OCH₃ on its Al atom and 2 F fewer] + Si(CH₃)₃(OCH₃) → [the surface with 3 OCH₃ on its Al atom and 3 F fewer] + SiF(CH₃)₃", "eV": {"r²SCAN+rVV10": -0.45, "HSE06-D3(BJ)": -0.49, "rev-vdW-DF2": -0.41, "RPBE": -0.1, "ωB97M-V": -0.48}, "agreement": "The 4 methods with dispersion agree on the sign, and span 0.08 eV, or 18% of r²SCAN+rVV10's value. RPBE, without dispersion, has the same sign as r²SCAN+rVV10."}], "notes": ["In the search for the surface with 2 OCH₃ on its Al atom and 2 F fewer, the learned potential met a form 0.27 eV below its own lowest, in which a ligand was no longer bonded to the reacting atom, and which DFT didn't calculate. That form was passed over, so the state may be metastable.", "With 2 OCH₃, 4 of the surface's own F have gone to new sites, and that state's energy includes this, on which the methods can differ much.", "In the search for the surface with 3 OCH₃ on its Al atom and 3 F fewer, the learned potential met a form 0.95 eV below its own lowest, in which a ligand broke up or bonded to another atom than a metal's, and which DFT didn't calculate. That form was passed over, so the state may be metastable.", "With 3 OCH₃, 1 of the surface's own F has gone to a new site, and that state's energy includes this, on which the methods can differ much."], "states": {"about": "All of these are r²SCAN+rVV10's, unless a key names another method. An atom's number is its place in the cell, and a bonded neighbour is any atom within about 1.3 times the sum of the covalent radii. A slab's gap and edges are those of the whole thin slab at its k-points, surface states and underside included, so they aren't the material's own. Those points omit Γ, so they can overstate even the slab's gap, and serve only to compare states. The dipole is the whole cell's, and is positive where its positive end is on top. Numbers differ from state to state. Positions are those of the reacting atom, its ligands and their bonded neighbours, or of the atoms around a vacancy, with the vacuum along +z.", "each": [{"state": "the starting surface", "formula": "Al₆₄N₆₄H₁₂F₁₂", "bonded_neighbours_Å": {"Al123": "N107 1.96, N109 1.96, N102 1.96, F149 2.02, F147 2.03, F141 2.03"}, "bonds_that_tie_it_to_the_surface_Å": {"Al123": [1.96, 1.96, 1.96, 2.02, 2.03, 2.03]}, "bader_charges_e": {"Al123": 2.57}, "gap_eV": {"r²SCAN+rVV10": 3.6, "HSE06-D3(BJ)": 4.09}, "band_edges_from_the_vacuum_eV": {"r²SCAN+rVV10": {"highest_filled": -8.65, "lowest_empty": -5.05}, "HSE06-D3(BJ)": {"highest_filled": -9.32, "lowest_empty": -5.23}}, "dipole_e_Å": -3.21, "positions_Å": "N102 6.21 7.08 14.36; N107 3.17 7.21 14.36; N109 4.58 4.52 14.36; Al123 4.66 6.27 15.23; F141 3.05 5.74 16.34; F147 5.00 7.93 16.34; F149 5.92 5.15 16.34"}, {"state": "the surface with 2 OCH₃ on its Al atom and 2 F fewer", "formula": "Al₆₄C₂H₁₈N₆₄O₂F₁₀", "other_starts_relaxed_by_dft_lie_higher_by_eV": [0.07, 0.07, 0.09], "bonded_neighbours_Å": {"Al123": "N109 1.85, N107 1.92, N102 1.93, O151 2.11, O156 2.16"}, "bonds_that_tie_it_to_the_surface_Å": {"Al123": [1.85, 1.92, 1.93]}, "ligands'_bonds_to_metal_atoms_Å": ["OCH₃: O151–Al113 2.11, O151–Al117 1.99, O151–Al123 2.11", "OCH₃: O156–Al118 1.96, O156–Al123 2.16, O156–Al125 2.09"], "rise_from_its_starting_place_Å": -0.15, "bader_charges_e": {"Al123": 2.52, "O151": -1.46, "O156": -1.47, "sum over the ligands": -1.72}, "gap_eV": {"r²SCAN+rVV10": 3.52, "HSE06-D3(BJ)": 4.02}, "dipole_e_Å": -3.15}, {"state": "the surface with 3 OCH₃ on its Al atom and 3 F fewer", "formula": "Al₆₄C₃H₂₁N₆₄O₃F₉", "other_starts_relaxed_by_dft_lie_higher_by_eV": [0.04, 0.06, 0.06], "bonded_neighbours_Å": {"Al123": "N102 1.97, N107 2.00, N109 2.00, O155 2.02, O160 2.08, O150 2.30"}, "bonds_that_tie_it_to_the_surface_Å": {"Al123": [1.97, 2.0, 2.0]}, "ligands'_bonds_to_metal_atoms_Å": ["OCH₃: O150–Al113 2.03, O150–Al117 1.99, O150–Al123 2.30", "OCH₃: O155–Al123 2.02, O155–Al125 1.88", "OCH₃: O160–Al116 1.85, O160–Al123 2.08"], "rise_from_its_starting_place_Å": 0.07, "bader_charges_e": {"Al123": 2.55, "O150": -1.46, "O155": -1.44, "O160": -1.45, "sum over the ligands": -2.58}, "gap_eV": {"r²SCAN+rVV10": 3.39, "HSE06-D3(BJ)": 3.98}, "band_edges_from_the_vacuum_eV": {"r²SCAN+rVV10": {"highest_filled": -8.07, "lowest_empty": -4.68}, "HSE06-D3(BJ)": {"highest_filled": -8.82, "lowest_empty": -4.84}}, "dipole_e_Å": -2.94, "positions_Å": "N102 6.25 7.09 14.34; N107 3.19 7.16 14.44; N109 4.62 4.50 14.37; Al113 3.06 3.74 14.99; Al116 6.11 8.82 15.05; Al117 1.72 6.19 15.03; Al123 4.75 6.26 15.30; Al125 6.18 3.77 15.03; O150 2.94 5.27 16.31; C151 2.81 5.22 17.76; H152 3.74 4.84 18.18; H153 2.63 6.23 18.12; H154 1.98 4.57 18.03; O155 5.92 5.04 16.40; C156 6.91 5.51 17.32; H157 6.44 6.06 18.13; H158 7.53 4.69 17.69; H159 7.61 6.25 16.86; O160 5.33 7.90 16.44; C161 5.19 8.35 17.81; H162 6.17 8.35 18.28; H163 4.51 7.69 18.35; H164 4.77 9.36 17.83"}, {"state": "CH₃OH", "formula": "CH₄O", "bonded_neighbours_Å": {"H1": "O2 0.96"}, "bader_charges_e": {"H1": 0.56, "O2": -1.11}}, {"state": "HF", "formula": "HF", "bonded_neighbours_Å": {"H1": "F2 0.92"}, "bader_charges_e": {"H1": 0.72, "F2": -0.72}}, {"state": "Si(CH₃)₃(OCH₃)", "formula": "SiC₄H₁₂O", "bonded_neighbours_Å": {"Si1": "O14 1.65, C6 1.86, C10 1.87, C2 1.87"}, "bader_charges_e": {"Si1": 3.05, "C10": -0.73, "O14": -1.42}}, {"state": "SiF(CH₃)₃", "formula": "SiC₃H₉F", "bonded_neighbours_Å": {"Si1": "F2 1.61, C11 1.86, C3 1.86, C7 1.86"}, "bader_charges_e": {"Si1": 3.06, "F2": -0.88, "C11": -0.75}}]}, "notes_on_the_results": {"doubts": ["The slab is undoped, so the field of the crystal's spontaneous polarisation isn't screened by carriers. Its lowest empty level lies at its back, which narrows its gap and can take an adsorbate's electron."]}, "run_times": ["r²SCAN+rVV10 relaxation in our DFT code, with the learned potential PET-MAD choosing the steps, 9 runs (152 to 164 atoms): 102 to 208 s each on 16 vCPUs (AMD EPYC, Intel Xeon).", "r²SCAN+rVV10 single point in our DFT code, with a search for lower electronic states, 9 runs (152 to 164 atoms): 147 to 331 s each on 16 vCPUs (AMD EPYC, Intel Xeon, Intel Xeon 6975P-C).", "search for low forms with the learned potential PET-MAD and D3(BJ), 6 runs (152 to 164 atoms): 1,535 to 3,987 s each on 16 vCPUs (AMD EPYC, Intel Xeon).", "rev-vdW-DF2 single point in our DFT code, with a search for lower electronic states, 3 runs (152 to 164 atoms): 123 to 305 s each on 16 vCPUs (AMD EPYC, Intel Xeon).", "RPBE single point in our DFT code, with a search for lower electronic states, 3 runs (152 to 164 atoms): 114 to 167 s each on 16 vCPUs (AMD EPYC).", "HSE06-D3(BJ) single point in our DFT code, with a search for lower electronic states, 2 runs (152 to 160 atoms): 786 to 1,497 s each on 16 vCPUs (AMD EPYC, Intel Xeon).", "ωB97M-V single point in our DFT code, with a search for lower electronic states (152 atoms): 5,184 s on 16 vCPUs (Intel Xeon).", "a run of our DFT code that needed more memory (160 atoms): 1,230 s on 16 vCPUs (AMD EPYC).", "ωB97M-V single point in our DFT code, with a search for lower electronic states, 2 runs (160 to 164 atoms): 74 to 79 s each on one H100.", "HSE06-D3(BJ) single point in our DFT code, with a search for lower electronic states (164 atoms): 26 s on one H100.", "search for a molecule's low forms with the learned potential OrbMol-v2, 4 runs (2 to 18 atoms): 9 to 34 s each on 8 vCPUs (AMD EPYC, Intel Xeon).", "r²SCAN+rVV10 relaxation of a molecule in our DFT code, with the learned potential OrbMol-v2 choosing the steps, 4 runs (2 to 18 atoms): 12 to 24 s each on 16 vCPUs (AMD EPYC).", "r²SCAN+rVV10 single point of a molecule in our DFT code, with a search for lower electronic states, 4 runs (2 to 18 atoms): 32 to 57 s each on 8 vCPUs (AMD EPYC).", "rev-vdW-DF2 single point of a molecule in our DFT code, with a search for lower electronic states, 4 runs (2 to 18 atoms): 18 to 36 s each on 8 vCPUs (AMD EPYC).", "RPBE single point of a molecule in our DFT code, with a search for lower electronic states, 4 runs (2 to 18 atoms): 9 to 18 s each on 8 vCPUs (AMD EPYC).", "HSE06-D3(BJ) single point of a molecule in our DFT code, with a search for lower electronic states, 3 runs (2 to 14 atoms): 19 to 38 s each on 8 vCPUs (AMD EPYC).", "ωB97M-V single point of a molecule in our DFT code, with a search for lower electronic states, 2 runs (2 to 6 atoms): 66 to 80 s each on 8 vCPUs (AMD EPYC).", "HSE06-D3(BJ) single point of a molecule in our DFT code, with a search for lower electronic states (18 atoms): 10 s on one H200.", "ωB97M-V single point of a molecule in our DFT code, with a search for lower electronic states, 2 runs (14 to 18 atoms): 18 to 20 s each on one H200.", "a run of our DFT code that needed more memory (14 atoms): 55 s on 8 vCPUs (AMD EPYC)."]}